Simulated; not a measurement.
{"formula": "Sr2Ca6Mn8O23", "space_group": "Pmm2", "property": "electric field gradients and quadrupole couplings", "method": {"name": "r²SCAN+U (U = 1.7 eV on Mn)", "program": "dft", "known_error": "In our tests on 74 crystals, none a known magnet or with a U, 83 quadrupole couplings lay typically 10% from the measured ones, but small ones can be far off, and in four salts with nearly degenerate d orbitals Fe's Mössbauer splittings were mostly 1.6 to 3 times too large."}, "notes": ["The gradients are for atoms at rest. Vzz is the tensor's principal value of largest size. A coupling is the size of eQVzz/h, for the isotope's tabulated quadrupole moment Q (Stone, IAEA, INDC(NDS)-0833, 2021). A site's number counts its element's sites in the structure's order.", "The remaining notes are on the crystal's structure and ground state.", "A non-collinear magnetic order, of which none was calculated, may be lower.", "r²SCAN+U can choose the wrong magnetic order, or give one to a crystal that really has none."], "caution": "Some of these results are doubtful; see the notes after them.", "structure": {"cell": {"a": 7.487, "b": 7.668, "c": 7.448}, "sites": [["Sr", "2g", 0, 0.244, 0.0001], ["Ca", "2g", 0, 0.243, 0.4871], ["Ca", "2h", 0.5, 0.2438, 0.4842], ["Ca", "2h", 0.5, 0.2469, 0.002], ["Mn", "2e", 0.2502, 0, 0.7418], ["Mn", "2e", 0.2531, 0, 0.2461], ["Mn", "2f", 0.2496, 0.5, 0.2488], ["Mn", "2f", 0.263, 0.5, 0.7361], ["O", "1a", 0, 0, 0.286], ["O", "1a", 0, 0, 0.6952], ["O", "1b", 0, 0.5, 0.2011], ["O", "1c", 0.5, 0, 0.1973], ["O", "1c", 0.5, 0, 0.7908], ["O", "1d", 0.5, 0.5, 0.2954], ["O", "1d", 0.5, 0.5, 0.6774], ["O", "2e", 0.2148, 0, 0.9933], ["O", "2e", 0.3006, 0, 0.495], ["O", "2f", 0.1867, 0.5, 0.4981], ["O", "2f", 0.2879, 0.5, 0.9903], ["O", "4i", 0.2371, 0.2533, 0.7394], ["O", "4i", 0.2565, 0.2499, 0.2505]], "relaxed_in": "r²SCAN+U (U = 1.7 eV on Mn)", "starting_structure": "a calculated one from the Materials Project"}, "values": {"sites": {"Sr": {"Vzz_1e21_V_per_m2": 7.33, "asymmetry": 0.44, "isotope": "87Sr", "quadrupole_coupling_size_MHz": 54.0, "highest_NQR_line_MHz": 8.87}, "Ca1": {"Vzz_1e21_V_per_m2": -2.42, "asymmetry": 0.14, "isotope": "43Ca", "quadrupole_coupling_size_MHz": 2.39, "highest_NQR_line_MHz": 0.51}, "Ca2": {"Vzz_1e21_V_per_m2": -2.65, "asymmetry": 0.33, "isotope": "43Ca", "quadrupole_coupling_size_MHz": 2.61, "highest_NQR_line_MHz": 0.554}, "Ca3": {"Vzz_1e21_V_per_m2": -2.25, "asymmetry": 0.1, "isotope": "43Ca", "quadrupole_coupling_size_MHz": 2.22, "highest_NQR_line_MHz": 0.475}, "Mn1": {"Vzz_1e21_V_per_m2": 2.57, "asymmetry": 0.62, "Vzz_axis": "towards a neighbouring O", "isotope": "55Mn", "quadrupole_coupling_size_MHz": 20.5, "highest_NQR_line_MHz": 5.77}, "Mn2": {"Vzz_1e21_V_per_m2": -1.72, "asymmetry": 0.9, "Vzz_axis": "along b (towards a neighbouring O)", "isotope": "55Mn", "quadrupole_coupling_size_MHz": 13.7, "highest_NQR_line_MHz": 3.68}, "Mn3": {"Vzz_1e21_V_per_m2": -2.17, "asymmetry": 0.63, "isotope": "55Mn", "quadrupole_coupling_size_MHz": 17.3, "highest_NQR_line_MHz": 4.88}, "Mn4": {"Vzz_1e21_V_per_m2": 4.57, "asymmetry": 0.13, "Vzz_axis": "towards a neighbouring O", "isotope": "55Mn", "quadrupole_coupling_size_MHz": 36.4, "highest_NQR_line_MHz": 10.9}, "O1": {"Vzz_1e21_V_per_m2": 10.2, "asymmetry": 0.05, "isotope": "17O", "quadrupole_coupling_size_MHz": 6.33, "highest_NQR_line_MHz": 1.9}, "O2": {"Vzz_1e21_V_per_m2": 11.0, "asymmetry": 0.19, "isotope": "17O", "quadrupole_coupling_size_MHz": 6.8, "highest_NQR_line_MHz": 2.03}, "O3": {"Vzz_1e21_V_per_m2": 10.5, "asymmetry": 0.11, "isotope": "17O", "quadrupole_coupling_size_MHz": 6.51, "highest_NQR_line_MHz": 1.95}, "O4": {"Vzz_1e21_V_per_m2": 10.4, "asymmetry": 0.11, "isotope": "17O", "quadrupole_coupling_size_MHz": 6.41, "highest_NQR_line_MHz": 1.92}, "O5": {"Vzz_1e21_V_per_m2": 10.5, "asymmetry": 0.13, "isotope": "17O", "quadrupole_coupling_size_MHz": 6.48, "highest_NQR_line_MHz": 1.94}, "O6": {"Vzz_1e21_V_per_m2": 10.4, "asymmetry": 0.23, "isotope": "17O", "quadrupole_coupling_size_MHz": 6.44, "highest_NQR_line_MHz": 1.91}, "O7": {"Vzz_1e21_V_per_m2": 14.3, "asymmetry": 0.03, "isotope": "17O", "quadrupole_coupling_size_MHz": 8.84, "highest_NQR_line_MHz": 2.65}, "O8": {"Vzz_1e21_V_per_m2": 11.0, "asymmetry": 0.01, "isotope": "17O", "quadrupole_coupling_size_MHz": 6.78, "highest_NQR_line_MHz": 2.03}, "O9": {"Vzz_1e21_V_per_m2": 10.6, "asymmetry": 0.15, "isotope": "17O", "quadrupole_coupling_size_MHz": 6.58, "highest_NQR_line_MHz": 1.97}, "O10": {"Vzz_1e21_V_per_m2": 9.37, "asymmetry": 0.57, "isotope": "17O", "quadrupole_coupling_size_MHz": 5.8, "highest_NQR_line_MHz": 1.65}, "O11": {"Vzz_1e21_V_per_m2": 9.3, "asymmetry": 0.43, "isotope": "17O", "quadrupole_coupling_size_MHz": 5.76, "highest_NQR_line_MHz": 1.67}, "O12": {"Vzz_1e21_V_per_m2": 10.4, "asymmetry": 0.36, "isotope": "17O", "quadrupole_coupling_size_MHz": 6.43, "highest_NQR_line_MHz": 1.88}, "O13": {"Vzz_1e21_V_per_m2": 11.4, "asymmetry": 0.06, "isotope": "17O", "quadrupole_coupling_size_MHz": 7.03, "highest_NQR_line_MHz": 2.11}}}, "ground_state": {"method": "r²SCAN+U", "program": "dft", "energy_above_hull_meV_per_atom": 56, "magnetic_order": "ferrimagnetic", "kind_of_order_is_decided_in_this_method": false}, "notes_on_the_results": {"notes": ["At Mn1, a coarser mesh of k-points changes the gradient by 8%.", "At Mn2, a coarser mesh of k-points changes the gradient by 14%.", "At Mn3, a coarser mesh of k-points changes the gradient by 11%.", "By Löwdin's projections, Mn1's d orbitals hold 4.98 electrons, and dxy + dx²−y² − (dxz + dyz)/2 − dz² is +0.03, with z along the axis of Vzz; Mn3's d orbitals hold 4.99 electrons, and dxy + dx²−y² − (dxz + dyz)/2 − dz² is −0.09, with z along the axis of Vzz; Mn4's d orbitals hold 5.07 electrons, and dxy + dx²−y² − (dxz + dyz)/2 − dz² is −0.13, with z along the axis of Vzz. These counts move charge from anions to cations, so they compare only between sites with like neighbours, and to about 0.03 electron. A positive imbalance makes Vzz more positive, but uneven p orbitals, which aren't counted, often outweigh it.", "At Sr, Ca1, Ca2, Ca3, O1, O2, O3, O4, O5, O6, O7, O8, O9, O10, O11, O12 and O13, a coarser mesh of k-points may change the gradient by up to a quarter, or by 0.04 × 10²¹ V/m² where it is small.", "The gradients are those of the magnetic state, whose order, uneven filling of the orbitals or slight distortion can give a site a gradient or an asymmetry that the structure's symmetry forbids. Where it makes a site's atoms differ, the largest is given. Vzz runs from −2.43 to +2.57 at Mn1, from −1.72 to −0.78 at Mn2, from ±1.94 to 2.17 at Mn3 and from −2.54 to +4.57 at Mn4. An NQR line leaves out the hyperfine field of that order, which would split it.", "Where the asymmetry is near 1, Vzz's sign and axis say little.", "The remaining notes are on the crystal's structure and ground state.", "The magnetic order is undecided, since the lowest states are too close to rank with confidence.", "In its magnetic order, a distortion shifts atoms by up to 0.03 Å, which is averaged out in the structure that is given.", "The electrons with a U may settle in several states, and this is the lowest that a search found in this cell.", "The crystal comes out as a metal with its U, which suits insulators: a U favours moments, and an order of charges or orbitals that would open a gap can be missed."]}, "run_times": {"this_property": ["r²SCAN+U single point with electric field gradients, 2 runs (39 atoms, spin-polarised): 3.5 min (128 k-points) and 5.5 min (250 k-points) on 16 vCPUs (AMD EPYC).", "r²SCAN+U single point (39 atoms, 200 k-points, spin-polarised): 5.1 min on 16 vCPUs (AMD EPYC).", "Together these used 3.8 vCPU-hours."]}}